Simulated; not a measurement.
{"formula": "Dy2CBrCl", "space_group": "P3m1", "property": "band gap", "method": {"name": "HSE06, without phonons or spin–orbit coupling", "program": "our DFT code", "known_error": "In our tests on six semiconductors with 4f electrons in the core, HSE06's gap was narrower than the measured one, mostly an edge of absorption, by 0.35 eV on average and by up to 0.6."}, "notes": ["Real 4f levels can lie within the gap, and absorb light below it.", "The remaining notes are on the crystal's structure and ground state.", "Dy is calculated as trivalent, with its 4f electrons held in the core, so their moment and levels are left out. Its PAW file is pslibrary's, regenerated with an added f projector that was set by agreement with VASP.", "Dy is really divalent in salts such as its diiodide, but is held trivalent here. So this crystal may really lie above a mixture that holds Dy²⁺."], "values": {"band_gap_eV": 1.49, "gap_type": "indirect", "valence_top_at": "Γ", "conduction_bottom_at": "M", "least_direct_gap_eV": 1.55, "least_direct_gap_at": "M"}, "structure": {"cell": {"a": 3.712, "c": 9.435}, "sites": [["Dy", "1a", 0, 0, 0], ["Dy", "1b", "1/3", "2/3", 0.2831], ["C", "1c", "2/3", "1/3", 0.1419], ["Br", "1a", 0, 0, 0.4873], ["Cl", "1b", "1/3", "2/3", 0.8176]], "relaxed_in": "r²SCAN+rVV10", "starting_structure": "a calculated one from the Open Quantum Materials Database"}, "ground_state": {"method": "r²SCAN+rVV10", "program": "our DFT code", "energy_above_hull_meV_per_atom": 2, "band_gap_eV": 1.05, "magnetic_order_without_4f_moments": "none"}, "run_times": {"this_property": ["Our DFT code, HSE06 single point with band energies (5 atoms, 144 k-points, bands at 4 k-points): 66 s on 16 vCPUs (Intel Xeon)."]}}